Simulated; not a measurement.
{"formula": "Ca6RhSb2", "space_group": "P-62m", "property": "Mössbauer parameters", "of": {"nucleus": "121Sb"}, "method": {"name": "r²SCAN+rVV10", "program": "dft", "known_error": "In our tests its isomer shifts missed 16 measured ones by 0.5 mm/s on average, and its quadrupole couplings missed 83 measured ones of various elements, three of them Sb's, by 10% in the median."}, "notes": ["The parameters are for atoms at rest. Velocities are for the γ ray of 37.13 keV. The coupling is eQVzz, for the ground level's tabulated quadrupole moment Q of −543 mb (Stone, IAEA, INDC(NDS)-0833, 2021).", "The hyperfine field rests on the calculated magnetic order, leaves out its orbital and dipolar parts, and isn't given as a value. At Sb in Pd₂MnSb it was 15% too large (Phys. Rev. C 13, OSTI 7362589).", "The isomer shift is against InSb, from the density at the nucleus by a straight line that is fitted to the measured shifts of 16 sites. In our tests that line put InSb itself at +0.47 mm/s, and not at zero. How well it ranks similar crystals hasn't been tested.", "Spin–orbit coupling is left out, which can move the gradients at and beside Sb. In our tests it moved some heavy elements' by next to nothing, and Bi's in Bi₂Se₃ by over half.", "The gradients are those of the magnetic state, whose order, uneven filling of the orbitals or slight distortion can give a site a gradient or an asymmetry that the structure's symmetry forbids.", "The remaining notes are on the crystal's structure and ground state.", "r²SCAN+rVV10 can give a metal moments that are too large, or that the real one lacks, and can choose the wrong order."], "structure": {"cell": {"a": 8.207, "c": 4.481}, "sites": [["Ca", "3f", 0.406, 0, 0], ["Ca", "3g", 0.7589, 0, 0.5], ["Rh", "1a", 0, 0, 0], ["Sb", "2d", "1/3", "2/3", 0.5]], "relaxed_in": "r²SCAN+rVV10", "starting_structure": "a calculated one from the Alexandria database"}, "values": {"sites": {"Sb": {"isomer_shift_mm_per_s": 1.45, "quadrupole_coupling_mm_per_s": 0.68, "Vzz_1e21_V_per_m2": -1.54, "asymmetry": 0, "Vzz_axis": "along c", "contact_hyperfine_field_T": null}}}, "ground_state": {"method": "r²SCAN+rVV10", "program": "dft", "energy_above_hull_meV_per_atom": 38, "magnetic_order": "ferromagnetic"}, "notes_on_the_results": {"notes": ["At Sb the calculation gives a contact hyperfine field of +6.1 T, counted as positive along the crystal's net spin moment.", "By Löwdin's projections, Sb's valence shell holds 1.57 s and 4.27 p electrons, of which the p orbital along the axis of Vzz holds 1.44 electrons, and the two across it 1.42 each on average. These counts move charge from anions to cations, so they compare only between sites with like neighbours, and to about 0.03 electron. In our tests an imbalance of under 0.2 electron followed the gradient poorly. In a few test crystals an s electron was worth about −19 mm/s of shift, and a p electron +1."]}, "run_times": {"this_property": ["r²SCAN+rVV10 single point with electric field gradients, 2 runs (9 atoms, spin-polarised): 79 s (896 k-points) and 2.1 min (1,800 k-points) on 16 vCPUs (AMD EPYC).", "r²SCAN+rVV10 single point (9 atoms, 432 k-points, spin-polarised): 57 s on 16 vCPUs (AMD EPYC).", "Together these used 70 vCPU-minutes."]}}